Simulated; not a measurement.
{"material": "amorphous Mg₀.₈Hf₀.₂O₁.₂ on Si", "family": "amorphous insulators on silicon, germanium and other cubic channels", "design": {"channel": "Si", "host": "Mg", "guest": "Hf", "share": 0.2, "nitrogen": 0}, "what": "one cell of amorphous Mg₀.₈Hf₀.₂O₁.₂", "formula": "Hf11Mg44O66", "method": "Quenched from the melt with the learned potential PET-MAD, which also gave the vibrations, and relaxed with its cell in r²SCAN (our DFT code). The gap with vibrations is from one snapshot, so its difference from the gap at rest is noisy. A gap is at Γ. It passes over one filled level for every 20 anions, and up to as many empty ones that are spread over fewer than ten atoms. The optical permittivity is from r²SCAN in VASP.", "check_against_measurements": {"summary": "This method failed its check, against internal photoemission from one group on 12 channels and photoemission from seven groups on silicon. Between channels, a change in the insulator's conduction edge over the channel's valence edge was 0.68 eV off (root mean square), where 0.5 was allowed and predicting no change gives 0.70. A change of insulator was 0.69 eV off for electrons, against 0.64, and 0.87 for holes, against 0.92. Without silica, both were about twice as far off as predicting no change. Against internal photoemission, the conduction edges of insulators other than silica lay 0.5 eV too low on silicon, on average, and 0.5 eV too high on germanium. Barriers for holes were 0.7 eV too high on average, and Al₂O₃'s and HfO₂'s on silicon 0.9 to 2.3 eV too high. Nine of the alloy channels weren't compared, SiGe among them. The channel's gap, which the barrier for electrons subtracts, is unchecked, as are the density, the permittivity and the bonds.", "properties": {}}, "caveats": ["By our own rule, a cell is partly crystallised if its cations' strongest Bragg peak is over half a perfect crystal's. Glassy ones have 0.15 to 0.4 of it, and some lie between.", "The hybrid's gaps of these glasses can miss those of real films by about 2 eV either way. Silica's is 9.9 eV against a measured 8.9 (Afanas'ev and Stesmans, 2000)."], "quench_ps": 14.4, "partly_crystallised": false, "density_g_cm3": 4.727, "optical_permittivity_zz": 3.208, "gap_ev": {"r2scan": 4.024, "hse06": 4.984, "dielectric_dependent_pbe0": 6.305, "dielectric_dependent_pbe0_with_vibrations": 5.997}, "cations": {"Hf": {"anions_around": 6.0, "median_bond_angstrom": 2.085}, "Mg": {"anions_around": 4.636, "median_bond_angstrom": 2.03}}, "largest_force_left_ev_angstrom": 0.013, "structure_from_learned_potential": {"lattice_angstrom": [[11.294, 0.0, 0.0], [0.0, 11.294, 0.0], [0.0, 0.0, 11.294]], "sites_fractional": [["Hf", 0.2328, 0.5668, 0.5467], ["Mg", 0.5956, 0.3105, 0.1032], ["O", 0.4584, 0.262, 0.0175], ["Hf", 0.7381, 0.4535, 0.5499], ["O", 0.5651, 0.9501, 0.8323], ["O", 0.6467, 0.2316, 0.2456], ["O", 0.1099, 0.2664, 0.3814], ["Mg", 0.3164, 0.1765, 0.0721], ["Mg", 0.6565, 0.7032, 0.4949], ["O", 0.8592, 0.9926, 0.2068], ["Mg", 0.0528, 0.3652, 0.5163], ["O", 0.0061, 0.8298, 0.5121], ["Hf", 0.6477, 0.8667, 0.9828], ["O", 0.3574, 0.1979, 0.699], ["O", 0.2611, 0.8685, 0.4422], ["O", 0.2109, 0.7146, 0.6557], ["Mg", 0.1639, 0.4758, 0.9865], ["Mg", 0.073, 0.3264, 0.2229], ["O", 0.9164, 0.2468, 0.2082], ["Mg", 0.2812, 0.0151, 0.3318], ["O", 0.886, 0.5268, 0.2049], ["O", 0.1169, 0.1065, 0.8399], ["O", 0.5971, 0.3812, 0.6475], ["O", 0.7747, 0.5196, 0.9192], ["Mg", 0.5964, 0.8067, 0.7252], ["Mg", 0.1455, 0.8847, 0.6281], ["O", 0.1368, 0.4759, 0.1609], ["O", 0.3902, 0.3874, 0.3144], ["Hf", 0.5336, 0.5027, 0.2885], ["O", 0.6002, 0.0221, 0.071], ["O", 0.5878, 0.4832, 0.1274], ["Hf", 0.9893, 0.4704, 0.7631], ["Mg", 0.786, 0.321, 0.314], ["Mg", 0.8028, 0.6502, 0.303], ["O", 0.368, 0.1327, 0.4378], ["Mg", 0.9521, 0.6692, 0.5618], ["O", 0.0515, 0.5268, 0.5866], ["O", 0.2454, 0.7837, 0.9312], ["Mg", 0.0504, 0.1552, 0.6933], ["Mg", 0.0978, 0.2456, 0.9416], ["O", 0.7426, 0.8956, 0.6547], ["O", 0.3713, 0.09, 0.2076], ["O", 0.9575, 0.7632, 0.2735], ["Mg", 0.4377, 0.9604, 0.1166], ["O", 0.9179, 0.6409, 0.7346], ["Mg", 0.7093, 0.0373, 0.7677], ["O", 0.614, 0.6561, 0.3307], ["Mg", 0.3735, 0.8035, 0.6017], ["O", 0.3867, 0.6487, 0.4883], ["O", 0.7218, 0.7845, 0.1279], ["O", 0.6564, 0.723, 0.876], ["O", 0.1171, 0.5744, 0.8417], ["Mg", 0.3554, 0.6998, 0.0749], ["Mg", 0.5288, 0.2197, 0.6602], ["O", 0.333, 0.5069, 0.7088], ["Hf", 0.2856, 0.6493, 0.8168], ["O", 0.2389, 0.3908, 0.5361], ["O", 0.1783, 0.6105, 0.3753], ["O", 0.0691, 0.3231, 0.6957], ["Mg", 0.2838, 0.084, 0.8141], ["Hf", 0.3431, 0.742, 0.3361], ["Mg", 0.3962, 0.883, 0.8682], ["Mg", 0.044, 0.6104, 0.234], ["O", 0.1275, 0.0656, 0.5728], ["Mg", 0.8131, 0.1759, 0.5707], ["Mg", 0.8881, 0.9065, 0.363], ["O", 0.6583, 0.424, 0.3948], ["O", 0.3083, 0.9443, 0.7007], ["Mg", 0.021, 0.7276, 0.8429], ["O", 0.3939, 0.6092, 0.2229], ["O", 0.9875, 0.7067, 0.0182], ["O", 0.2151, 0.7701, 0.202], ["O", 0.0955, 0.0062, 0.2987], ["O", 0.4462, 0.8545, 0.2605], ["O", 0.9459, 0.1538, 0.9902], ["O", 0.6233, 0.1937, 0.8066], ["O", 0.6485, 0.1207, 0.5804], ["O", 0.652, 0.6119, 0.643], ["O", 0.3268, 0.5588, 0.9726], ["Mg", 0.042, 0.1079, 0.43], ["Mg", 0.1315, 0.8084, 0.0575], ["O", 0.3641, 0.04, 0.9581], ["Mg", 0.6184, 0.8271, 0.2701], ["Mg", 0.8775, 0.3002, 0.0434], ["Mg", 0.8918, 0.8311, 0.117], ["O", 0.613, 0.0089, 0.3343], ["O", 0.4346, 0.73, 0.7572], ["Mg", 0.5278, 0.1167, 0.9352], ["Mg", 0.3998, 0.4015, 0.9375], ["O", 0.7997, 0.9465, 0.9149], ["O", 0.8595, 0.3238, 0.4877], ["O", 0.8218, 0.4073, 0.7162], ["O", 0.5382, 0.8435, 0.551], ["O", 0.7429, 0.8282, 0.4054], ["Mg", 0.6232, 0.5819, 0.9851], ["O", 0.0181, 0.8836, 0.7626], ["Mg", 0.8998, 0.5537, 0.0329], ["Mg", 0.1044, 0.8249, 0.3585], ["Hf", 0.6862, 0.3622, 0.8348], ["Mg", 0.2696, 0.4991, 0.2615], ["O", 0.8168, 0.599, 0.4768], ["O", 0.5463, 0.4689, 0.8654], ["Mg", 0.5001, 0.1462, 0.3156], ["O", 0.1445, 0.2048, 0.1119], ["Mg", 0.3044, 0.0757, 0.5835], ["O", 0.0287, 0.9435, 0.0416], ["Mg", 0.7058, 0.0746, 0.1994], ["Hf", 0.0053, 0.0859, 0.1549], ["Mg", 0.5071, 0.532, 0.7004], ["Hf", 0.9617, 0.0093, 0.8816], ["O", 0.475, 0.8124, 0.0204], ["O", 0.8752, 0.0444, 0.4753], ["O", 0.8863, 0.0966, 0.7221], ["O", 0.9931, 0.4032, 0.9486], ["O", 0.7217, 0.2957, 0.9922], ["Hf", 0.6588, 0.9618, 0.4998], ["Mg", 0.9082, 0.934, 0.621], ["O", 0.2403, 0.3364, 0.9], ["Mg", 0.7587, 0.6276, 0.7828], ["Mg", 0.2575, 0.3429, 0.7145], ["Mg", 0.2887, 0.2843, 0.4126]]}, "structure_after_r2scan": {"lattice_angstrom": [[11.272, -0.089, 0.018], [-0.089, 11.354, 0.292], [0.018, 0.292, 11.23]], "sites_fractional": [["Hf", 0.2308, 0.5698, 0.5499], ["Mg", 0.5935, 0.3162, 0.1032], ["O", 0.46, 0.2615, 0.0165], ["Hf", 0.7395, 0.4532, 0.5466], ["O", 0.5665, 0.9496, 0.8319], ["O", 0.6491, 0.2374, 0.2459], ["O", 0.1091, 0.2697, 0.3852], ["Mg", 0.315, 0.1742, 0.0666], ["Mg", 0.6527, 0.7053, 0.4959], ["O", 0.8569, 0.9889, 0.206], ["Mg", 0.0506, 0.3702, 0.5159], ["O", 0.0056, 0.8329, 0.5101], ["Hf", 0.6476, 0.864, 0.9861], ["O", 0.3561, 0.199, 0.6956], ["O", 0.2628, 0.8676, 0.4411], ["O", 0.21, 0.7156, 0.6556], ["Mg", 0.1629, 0.4707, 0.9893], ["Mg", 0.0745, 0.3189, 0.2201], ["O", 0.9164, 0.2405, 0.2048], ["Mg", 0.2772, 0.0194, 0.3332], ["O", 0.8753, 0.5158, 0.214], ["O", 0.1197, 0.1061, 0.839], ["O", 0.5943, 0.3822, 0.6454], ["O", 0.7758, 0.5172, 0.9165], ["Mg", 0.5958, 0.8101, 0.7278], ["Mg", 0.1464, 0.8838, 0.6262], ["O", 0.1314, 0.4769, 0.1649], ["O", 0.388, 0.3916, 0.3168], ["Hf", 0.5317, 0.5055, 0.2879], ["O", 0.6046, 0.0169, 0.0736], ["O", 0.5865, 0.4862, 0.127], ["Hf", 0.9875, 0.4705, 0.7645], ["Mg", 0.7911, 0.3397, 0.3026], ["Mg", 0.795, 0.651, 0.2985], ["O", 0.3657, 0.1358, 0.4348], ["Mg", 0.9497, 0.6713, 0.5589], ["O", 0.0486, 0.5288, 0.587], ["O", 0.2449, 0.7781, 0.9302], ["Mg", 0.0541, 0.1572, 0.6896], ["Mg", 0.0958, 0.2439, 0.9354], ["O", 0.7457, 0.8939, 0.659], ["O", 0.3725, 0.0867, 0.2048], ["O", 0.9578, 0.7574, 0.2747], ["Mg", 0.4365, 0.9587, 0.1165], ["O", 0.92, 0.642, 0.7333], ["Mg", 0.7092, 0.0382, 0.7643], ["O", 0.6095, 0.6579, 0.3336], ["Mg", 0.3743, 0.806, 0.5997], ["O", 0.3869, 0.6509, 0.4928], ["O", 0.7251, 0.7789, 0.1334], ["O", 0.6593, 0.7244, 0.8788], ["O", 0.116, 0.5724, 0.8442], ["Mg", 0.3533, 0.6971, 0.072], ["Mg", 0.5305, 0.2188, 0.6582], ["O", 0.3306, 0.5075, 0.7125], ["Hf", 0.286, 0.648, 0.8175], ["O", 0.2368, 0.3953, 0.5372], ["O", 0.175, 0.613, 0.3759], ["O", 0.0687, 0.3244, 0.7022], ["Mg", 0.2847, 0.08, 0.8134], ["Hf", 0.3475, 0.746, 0.3351], ["Mg", 0.3983, 0.8818, 0.8673], ["Mg", 0.0344, 0.6027, 0.2403], ["O", 0.1271, 0.0655, 0.5718], ["Mg", 0.8148, 0.1761, 0.5658], ["Mg", 0.8941, 0.9038, 0.3657], ["O", 0.6582, 0.4259, 0.3929], ["O", 0.3096, 0.9438, 0.7013], ["Mg", 0.0231, 0.7238, 0.8437], ["O", 0.3908, 0.6134, 0.2253], ["O", 0.987, 0.7018, 0.0225], ["O", 0.2209, 0.7819, 0.2015], ["O", 0.0914, 0.0059, 0.3016], ["O", 0.4555, 0.8575, 0.2632], ["O", 0.9443, 0.1493, 0.9842], ["O", 0.6256, 0.194, 0.8059], ["O", 0.6505, 0.1186, 0.5835], ["O", 0.6537, 0.61, 0.6445], ["O", 0.3275, 0.5547, 0.9764], ["Mg", 0.0396, 0.1089, 0.4281], ["Mg", 0.1321, 0.8063, 0.0561], ["O", 0.3667, 0.0382, 0.9577], ["Mg", 0.6248, 0.8345, 0.2714], ["Mg", 0.8756, 0.2902, 0.0371], ["Mg", 0.893, 0.8298, 0.1173], ["O", 0.615, 0.0145, 0.3354], ["O", 0.4352, 0.732, 0.7595], ["Mg", 0.5321, 0.1187, 0.9398], ["Mg", 0.3985, 0.4021, 0.9369], ["O", 0.8008, 0.9445, 0.917], ["O", 0.8625, 0.3292, 0.4863], ["O", 0.8225, 0.4047, 0.7156], ["O", 0.5408, 0.8457, 0.552], ["O", 0.7439, 0.8311, 0.4072], ["Mg", 0.622, 0.5776, 0.9782], ["O", 0.0205, 0.8834, 0.7646], ["Mg", 0.8963, 0.5475, 0.0371], ["Mg", 0.1073, 0.8199, 0.3554], ["Hf", 0.6833, 0.3628, 0.8318], ["Mg", 0.2648, 0.5025, 0.2664], ["O", 0.8163, 0.6011, 0.4743], ["O", 0.5453, 0.4689, 0.8624], ["Mg", 0.4994, 0.1457, 0.3126], ["O", 0.1438, 0.2028, 0.1101], ["Mg", 0.3047, 0.0776, 0.5839], ["O", 0.0302, 0.9405, 0.0436], ["Mg", 0.7093, 0.0829, 0.1989], ["Hf", 0.004, 0.0809, 0.1517], ["Mg", 0.5051, 0.5307, 0.695], ["Hf", 0.9627, 0.0063, 0.8797], ["O", 0.4737, 0.8124, 0.0227], ["O", 0.872, 0.0441, 0.4735], ["O", 0.89, 0.0953, 0.7181], ["O", 0.9925, 0.3992, 0.9513], ["O", 0.7177, 0.292, 0.992], ["Hf", 0.6655, 0.9643, 0.4995], ["Mg", 0.9109, 0.934, 0.6231], ["O", 0.241, 0.3353, 0.9021], ["Mg", 0.7598, 0.6348, 0.7811], ["Mg", 0.2576, 0.3426, 0.7168], ["Mg", 0.2878, 0.2878, 0.4198]]}, "run_times": ["r²SCAN and HSE06 on the channel's crystal in our DFT code (8 atoms): 26 s on 16 vCPUs (Intel Xeon).", "melt, quench and vibrations of the glass with PET-MAD, 6 runs (121 atoms): 2,111 to 2,794 s each on 4 vCPUs (AMD EPYC).", "r²SCAN relaxation of the glass in our DFT code, 6 runs (121 atoms): 128 to 686 s each on 16 vCPUs (AMD EPYC, Intel Xeon).", "levels of the glass in our DFT code, once with HSE06 and twice with dielectric-dependent PBE0, 6 runs (121 atoms): 360 to 688 s each on 16 vCPUs (AMD EPYC, Intel Xeon).", "melt and quench of the insulator on the channel with PET-MAD, 10 runs (236 atoms): 1,014 to 1,491 s each on 16 vCPUs (AMD EPYC).", "r²SCAN relaxation of the stack in our DFT code, 10 runs (236 atoms): 115 to 279 s each on 16 vCPUs (AMD EPYC, Intel Xeon)."]}